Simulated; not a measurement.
{"formula": "LiInNpBr6", "space_group": "P-31c", "property": "electric field gradients and quadrupole couplings", "method": {"name": "r²SCAN+U (U = 1 eV on Np)", "program": "dft", "known_error": "In our tests on 74 crystals, none a known magnet or with a U, 83 quadrupole couplings lay typically 10% from the measured ones, but small ones can be far off, and in four salts with nearly degenerate d orbitals Fe's Mössbauer splittings were mostly 1.6 to 3 times too large."}, "notes": ["The gradients are for atoms at rest. Vzz is the tensor's principal value of largest size. A coupling is the size of eQVzz/h, for the isotope's tabulated quadrupole moment Q (Stone, IAEA, INDC(NDS)-0833, 2021).", "Spin–orbit coupling is left out, which can move the gradients at and beside In and Np. In our tests it moved some heavy elements' by next to nothing, and Bi's in Bi₂Se₃ by over half.", "The gradients are those of the magnetic state, whose order, uneven filling of the orbitals or slight distortion can give a site a gradient or an asymmetry that the structure's symmetry forbids. Where it makes a site's atoms differ, the largest is given. An NQR line leaves out the hyperfine field of that order, which would split it.", "The remaining notes are on the crystal's structure and ground state.", "The ground state's moments on neptunium are the spins alone, without the orbital moments that spin–orbit coupling brings. The real moments on neptunium, and their order, may be quite different, or they may vanish.", "r²SCAN+U can choose the wrong magnetic order, or give one to a crystal that really has none."], "caution": "Some of these results are doubtful; see the notes after them.", "values": {"sites": {"Li": {"Vzz_1e21_V_per_m2": 0.0}, "In": {"Vzz_1e21_V_per_m2": -1.13, "asymmetry": 0.0, "isotope": "115In", "quadrupole_coupling_size_MHz": 21.0, "highest_NQR_line_MHz": 3.5}, "Np": {"Vzz_1e21_V_per_m2": null}, "Br": {"Vzz_1e21_V_per_m2": 11.2, "asymmetry": 0.82, "Vzz_axis": "at 84° to its shortest bond (to Li)", "isotope": "79Br", "quadrupole_coupling_size_MHz": 83.5, "highest_NQR_line_MHz": 46.2}}}, "structure": {"cell": {"a": 7.126, "c": 14.248}, "sites": [["Li", "2c", "1/3", "2/3", 0.25], ["In", "2b", 0, 0, 0], ["Np", "2d", "2/3", "1/3", 0.25], ["Br", "12i", -0.001, 0.3628, 0.6386]], "relaxed_in": "r²SCAN+U (U = 1 eV on Np)", "starting_structure": "a calculated one from the Alexandria database"}, "ground_state": {"method": "r²SCAN+U", "program": "dft", "energy_above_hull_meV_per_atom": 114, "magnetic_order": "antiferromagnetic", "kind_of_order_is_decided_in_this_method": false}, "notes_on_the_results": {"notes": ["In 10²¹ V/m², Vzz comes out as +0.84 (asymmetry 0.00) at Np. That isn't given as a value, since the f shell may be partly filled, and this calculation can't be relied on for which of its orbitals are filled.", "By Löwdin's projections, Br's p orbital along the axis of Vzz holds 1.68 electrons, and the two across it 1.84 each on average. These counts move charge from anions to cations, so they compare only between sites with like neighbours, and to about 0.03 electron. In our tests an imbalance of under 0.2 electron followed the gradient poorly.", "At Li, Vzz is under 0.005 in size, and is counted as zero.", "Where the asymmetry is near 1, Vzz's sign and axis say little.", "The remaining notes are on the crystal's structure and ground state.", "The magnetic order is undecided, since the lowest states are too close to rank with confidence. The spins lie 7.1 Å or more apart and hardly couple, so they would be paramagnetic at all but the lowest temperatures.", "The gap depends on the order: in r²SCAN+U and on the same k-points, another state, with a net moment of 3.0 μB per formula unit, has a gap that is 0.07 eV narrower.", "The electrons with a U may settle in several states, and this is the lowest that a search found in this cell."]}, "run_times": {"this_property": ["r²SCAN+U single point with electric field gradients (18 atoms, 75 k-points, spin-polarised): 59 s on 16 vCPUs (Intel Xeon).", "r²SCAN+U single point (18 atoms, 75 k-points, spin-polarised): 85 s on 16 vCPUs (Intel Xeon).", "Together these used 38 vCPU-minutes."]}}